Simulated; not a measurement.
{"formula": "Gd2ZnSb4", "space_group": "P-4m2", "property": "Mössbauer parameters", "of": {"nucleus": "155Gd"}, "method": {"name": "r²SCAN+rVV10", "program": "dft", "known_error": "In our tests its isomer shifts missed 17 measured ones by 0.02 mm/s on average, of a range of 0.7."}, "notes": ["The parameters are for atoms at rest. Velocities are for the γ ray of 86.5 keV. The coupling is eQVzz, for the ground level's tabulated quadrupole moment Q of +1270 mb (Stone, IAEA, INDC(NDS)-0833, 2021).", "The isomer shift is against a source in SmPd₃, from the density at the nucleus by a straight line that is fitted to the measured shifts of 17 sites. Thirteen of those sites are in closely related silicides, and none is in an oxide. In our tests on three metals, Vzz was 0.4 to 1.6 times the measured one.", "Spin–orbit coupling is left out, which can move the gradients at and beside Gd and Sb. In our tests it moved some heavy elements' by next to nothing, and Bi's in Bi₂Se₃ by over half.", "The gradients are those of the magnetic state, whose order, uneven filling of the orbitals or slight distortion can give a site a gradient or an asymmetry that the structure's symmetry forbids.", "Where the asymmetry is near 1, the signs and Vzz's axis say little."], "caution": "The crystal's structure or ground state is in some doubt; see the notes after the results.", "values": {"sites": {"Gd": {"isomer_shift_mm_per_s": 0.64, "quadrupole_coupling_mm_per_s": 2.32, "Vzz_1e21_V_per_m2": 5.26, "asymmetry": 0.96, "Vzz_axis": "along c"}}}, "structure": {"cell": {"a": 4.299, "c": 9.934}, "sites": [["Gd", "2g", 0, 0.5, 0.2507], ["Zn", "1a", 0, 0, 0], ["Sb", "1c", 0.5, 0.5, 0.5], ["Sb", "1d", 0, 0, 0.5], ["Sb", "2g", 0, 0.5, 0.8452]], "relaxed_in": "r²SCAN+rVV10", "starting_structure": "a calculated one, made by putting other elements into a structure from the Materials Project or the Crystallography Open Database and relaxing it with the learned potential PET-OMat"}, "ground_state": {"method": "r²SCAN+rVV10", "program": "dft", "energy_above_hull_meV_per_atom": 0, "magnetic_order": "antiferromagnetic"}, "notes_on_the_results": {"notes": ["No hyperfine field is given, since in our tests at Eu and Gd its contact part was 3 to 8 times the whole measured field.", "The remaining notes are on the crystal's structure and ground state.", "r²SCAN+rVV10 can choose the wrong magnetic order in a metal."]}, "run_times": {"this_property": ["r²SCAN+rVV10 single point with electric field gradients, 2 runs (28 atoms, spin-polarised): 56 s (150 k-points) and 2.9 min (5×5×5 k-mesh) on 16 vCPUs (AMD EPYC)."]}}